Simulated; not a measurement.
{"formula": "MnS2", "space_group": "Pa-3", "property": "the elastic constants, and the bulk, shear and Young's moduli", "method": {"name": "small strains, starting from the crystal as relaxed in vdW-DF2", "program": "VASP 6.6.1", "run_in": "vdW-DF2", "as_run": ["VASP strained the relaxed crystal, in vdW-DF2."], "in_general": "The cell is strained slightly along each independent direction, its atoms are relaxed, and the elastic constants are read from the stresses, in the ground state's own method and magnetic order. The moduli are Hill's means for a dense polycrystal at 0 K. They say how a perfect crystal gives at first, and nothing of when it yields or breaks. Our DFT code, VASP or ABINIT gives the forces and stresses, and our own scripts fit the constants to them. Outside our DFT code they also relax the atoms, and they correct VASP's stress for its cutoff."}, "notes": ["VASP strained the relaxed crystal, in vdW-DF2."], "structure": {"cell": {"a": 6.207}, "sites": [["Mn", "4a", 0, 0, 0], ["S", "8c", 0.3996, 0.3996, 0.3996]], "relaxed_in": "vdW-DF2", "starting_structure": "a measured one from the Crystallography Open Database"}, "values": {"bulk_modulus_in_GPa": 52, "shear_modulus_in_GPa": 31, "Young's_modulus_in_GPa": 78}, "notes_on_the_results": {"notes": ["Elastic constants in GPa (atoms relaxed under strains of about 1%, averaged over magnetic domains): C₁₁ = 90.1, C₁₂ = 32.7, C₄₄ = 32.9.", "A polycrystal, by Hill's mean: bulk modulus 51.8 GPa, shear modulus 31.1 GPa, Young's modulus 77.8 GPa, Poisson's ratio 0.25."]}, "run_times": {"this_calculation": ["The learned potential PET-OMat, finite-difference Hessian to precondition DFT's relaxation, 7 runs (24 atoms): 9 to 12 s each on 4 vCPUs (Intel Xeon), summing to 77 s.", "VASP, vdW-DF2 relaxation in a fixed cell for the elastic constants, 7 runs (24 atoms, 144 k-points, spin-polarised): from 14 min (2 steps) to 48 min (3 steps) on 32 vCPUs, summing to 3.4 h.", "Together these used 108 vCPU-hours."]}}